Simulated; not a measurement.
{"formula": "NiAs", "space_group": "P6_3/mmc", "property": "electric field gradients and quadrupole couplings", "method": {"name": "r²SCAN", "program": "our DFT code", "known_error": "In our tests on 74 crystals, 83 quadrupole couplings of various elements lay typically 10% from the measured ones, and within 25% four times in five, though small ones can be far off."}, "notes": ["The gradients are for atoms at rest. Vzz is the tensor's principal value of largest size. A coupling is the size of eQVzz/h, for the isotope's tabulated quadrupole moment Q (Stone, IAEA, INDC(NDS)-0833, 2021).", "The gradient at Ni is less sure than the known error says. In our repeats of gradients over 0.3 × 10²¹ V/m² that passed our other checks, our DFT code's and VASP's sizes differed by over a quarter at 17 of 48 sites of Ni and 12 of 44 of Ir, against 4% of all others."], "caution": "Some of these results are doubtful; see the notes after them.", "values": {"sites": {"Ni": {"Vzz_1e21_V_per_m2": -2.07, "asymmetry": 0.0, "isotope": "61Ni", "quadrupole_coupling_size_MHz": 8.12, "highest_NQR_line_MHz": 4.06}, "As": {"Vzz_1e21_V_per_m2": 4.49, "asymmetry": 0.0, "Vzz_axis": "along c", "isotope": "75As", "quadrupole_coupling_size_MHz": 33.8, "highest_NQR_line_MHz": 16.9}}}, "structure": {"cell": {"a": 3.603, "c": 5.014}, "sites": [["Ni", "2a", 0, 0, 0], ["As", "2c", "1/3", "2/3", 0.25]], "relaxed_in": "r²SCAN", "starting_structure": "a measured one from the Crystallography Open Database"}, "ground_state": {"method": "r²SCAN", "program": "our DFT code", "energy_above_hull_meV_per_atom": 8, "magnetic_order": "none"}, "notes_on_the_results": {"notes": ["By Löwdin's projections, As's p orbital along the axis of Vzz holds 1.18 electrons, and the two across it 1.23 each on average. These counts move charge from anions to cations, so they compare only between sites with like neighbours, and to about 0.03 electron. So small an imbalance says little about the gradient.", "At Ni, a coarser mesh of k-points may change the gradient by up to a quarter, or by 0.04 × 10²¹ V/m² where it is small."]}, "run_times": {"this_property": ["Our DFT code, r²SCAN single point with electric field gradients (4 atoms, 21,142 k-points): 8 s on 16 vCPUs (AMD EPYC).", "Our DFT code, r²SCAN single point with electric field gradients (4 atoms, 8,464 k-points): 25 s on 4 vCPUs (AMD EPYC).", "Our DFT code, r²SCAN single point (4 atoms, 4,212 k-points): 14 s on 4 vCPUs (AMD EPYC).", "Together these used 4.7 vCPU-minutes."]}}